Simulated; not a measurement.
{"property": "migration barrier, by several methods", "host": "BN", "host_structure": "hexagonal", "defect": "interstitial Br", "charge": -1, "unpaired_electrons": 0, "definition": "The highest point of the lowest path that was found on which the guest can travel without end in at least one direction, counted from the defect's lowest form (a form is a relaxed local minimum), at a fixed charge and spin. As for diffusion in equilibrium, the path needn't pass through that form, though a guest that starts there has to get out of it first. The guest may take a host atom's site while that atom stays beside it (within 3.3 Å for the lowest form, unless the path has a lower one, and about 4.7 Å on the way, or 0.3 Å more in the larger cell). It leaves out the energy to form the defect, and any trapping at others. That path is r²SCAN's, for travel within the (0 0 1) plane. A rough first look in r²SCAN tried the charges +1 and −1. This one was taken as the lowest of those over part of the gap. It needn't be the stable one at a given Fermi level.", "in_every_method": "The structures are r²SCAN's, in fixed supercells on the host's measured lattice (Wyckoff, Crystal Structures, volume 1, 1963), and the other methods' values are at those. A method shares the doubts of those that it builds on. There is no zero-point, thermal or spin–orbit term, and the two functionals have no added dispersion term. The values are for supercells with no spin polarisation, and a state with opposite moments on two parts of the defect can be lower. A charged cell has a uniform background, and no correction, which would nearly cancel in a barrier.", "check_against_measurements": "Only the two functionals were set against measurements of anything like this defect. The search can miss a lower form or path, which no later method would mend, and a measured barrier can include trapping or be along a harder direction.", "methods": [{"method": "r²SCAN", "program": "dft", "how": "Plane-wave PAW DFT, on the host's measured lattice (Wyckoff, Crystal Structures, volume 1, 1963), with the supercell fixed and all atoms free, but for one far atom in each layer, whose two coordinates along the layer were fixed to keep the layers in register. Forms were relaxed from many starts and joined by climbing-image elastic bands, in r²SCAN at 420 eV, in 128 sites with one mean-value k-point. The search then went on from its low forms and hops in 432 sites with the Γ point. In all it took 64 relaxations and 41 bands in r²SCAN. r²SCAN's barrier is from single points on the deciding structures, at 520 eV with one mean-value k-point. Those runs were made earlier, and aren't among the times below.", "known_error": "It missed 10 loosely measured barriers of interstitials, most in nitrides, by 0.43 eV on average (at worst 1.15 too low).", "barrier_eV": 0.17}, {"method": "HSE06", "program": "dft", "how": "r²SCAN's value, plus the change from r²SCAN to HSE06 in self-consistent single points, in 128 sites at 520 eV with one mean-value k-point.", "known_error": "With its own structures it did about as well as r²SCAN on those.", "barrier_eV": 0.2}, {"method": "RPA+ on r²SCAN's orbitals", "program": "dft", "how": "r²SCAN's value, plus the change from r²SCAN to exact exchange with random-phase correlation and a local short-range correction, evaluated once on r²SCAN's orbitals. That is for the whole cell of 128 sites at 500 eV, without the cores' correlation, at the one k-point (½, ½, 0).", "known_error": "It wasn't checked on this sort of defect, and was no nearer than r²SCAN to other guests' measured barriers. Another k-point moved its change by up to 0.24 eV in a test with a small gap, and by 0.03 or less in four others.", "barrier_eV": 0.18, "each_run_with_its_scf": ["15.4 minutes on 32 vCPUs, with 23 GiB", "15.0 minutes on 32 vCPUs, with 23 GiB"]}, {"method": "RPA+ on HSE06's orbitals", "program": "dft", "how": "HSE06's value, plus the change from HSE06 to exact exchange with random-phase correlation and a local short-range correction, evaluated once on HSE06's orbitals. That is for the whole cell of 128 sites at 500 eV, without the cores' correlation, at the one k-point (½, ½, 0).", "known_error": "It wasn't checked on this sort of defect, and was no nearer than r²SCAN to other guests' measured barriers. Other k-points moved its change by up to 0.05 eV in five hops in Si and Ge.", "barrier_eV": 0.18, "each_run_with_its_scf": ["18.6 minutes on 32 vCPUs, with 27 GiB", "22.3 minutes on 32 vCPUs, with 27 GiB"]}, {"method": "CCSD(T) embedded in RPA+", "program": "dft", "how": "The value in RPA+ on HSE06's orbitals, plus the change when coupled cluster with singles, doubles and perturbative triples replaces it for 56 electrons on and around 1 Br, 6 B and 6 N, in the same cell and at the same k-point. It keeps about 8 to 11 virtual natural orbitals for each occupied one, with an MP2 correction for more. The rest of the crystal stays in RPA+.", "known_error": "It wasn't checked on this sort of defect, and was no nearer than r²SCAN to other guests' measured barriers. A larger region or more virtual orbitals moved it by up to 0.03 eV in five simple closed-shell hops.", "barrier_eV": 0.18, "each_run_with_its_scf_and_rpa": ["38.7 minutes on 32 vCPUs, with 34 GiB", "45.1 minutes on 32 vCPUs, with 34 GiB"]}], "warnings_in_those_runs": {"correlation_precision": "With these settings, the correlated method runs partly below double precision."}, "structures": {"about": "r²SCAN's places in the smaller cell, in Å, of the atoms near the change, at the minimum and then at the saddle, where like atoms are paired by nearness. The saddle needn't lie beside the minimum, so the arrows needn't show a single hop, and an atom's periodic image may be nearer to the guest than the place that is shown. A star marks CCSD(T)'s region.", "unit_cell_ang": [[2.504, 0.0, 0.0], [-1.252, 2.169, 0.0], [0.0, 0.0, 6.661]], "supercell_ang": [[10.016, 0.0, 0.0], [-5.008, 8.674, 0.0], [0.0, 0.0, 13.322]], "atoms": ["Br* 0.00 0.00 0.00 → 0.00 -0.72 -0.04", "B* 0.00 0.01 2.09 → 0.00 -0.03 2.18", "B* 0.00 -1.43 -2.30 → 0.00 -1.40 -2.26", "N* 0.00 0.01 -2.61 → 0.00 0.05 -2.62", "N* 0.00 -1.48 2.33 → 0.00 -1.48 2.54", "B* -1.24 0.72 -2.30 → -1.24 0.74 -2.29", "B* 1.24 0.72 -2.30 → 1.24 0.74 -2.29", "N* 1.29 0.75 2.32 → 1.26 0.73 2.19", "N* -1.28 0.75 2.33 → -1.26 0.73 2.20", "N* -1.25 -2.16 -2.16 → -1.26 -2.16 -2.27", "N* 1.25 -2.16 -2.17 → 1.27 -2.16 -2.27", "B* -1.24 -2.16 2.10 → -1.24 -2.17 2.21", "B* 1.24 -2.16 2.10 → 1.24 -2.17 2.21", "B -2.50 0.02 2.10 → -2.50 0.01 2.06", "B 2.50 0.02 2.10 → 2.50 0.01 2.06", "B -1.26 2.17 2.10 → -1.25 2.16 2.00", "B 1.26 2.17 2.10 → 1.25 2.16 2.00"]}, "run_times": ["r²SCAN single point, in the DFT code, 2 runs (129 atoms): 9 s each on 16 vCPUs (AMD EPYC).", "HSE06 single point, in the DFT code, 2 runs (129 atoms): 38 to 39 s each on 16 vCPUs (AMD EPYC).", "RPA+ single point on r²SCAN's orbitals, in the DFT code, 2 runs (129 atoms): 902 to 924 s each on 32 vCPUs (AMD EPYC).", "RPA+ single point on HSE06's orbitals, in the DFT code, 2 runs (129 atoms): 1,115 to 1,341 s each on 32 vCPUs (AMD EPYC).", "CCSD(T) within RPA+ single point on HSE06's orbitals, in the DFT code, 2 runs (129 atoms): 2,326 to 2,706 s each on 32 vCPUs (AMD EPYC)."]}